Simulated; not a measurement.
{"formula": "SrLaCuGaO5", "space_group": "Cm", "property": "altermagnetism and spin splitting", "method": {"name": "r²SCAN+U (U = 3 eV on Cu)", "program": "dft", "known_error": "Its classing of a given order agreed with a second analysis for all 137 antiferromagnets in our tests, and r²SCAN overstated the largest splitting by 40% in the one metal that we set against photoemission (Yang et al., arXiv:2405.12575)."}, "notes": ["These values belong to the calculated collinear order, which may well not be the real one, and another order would have others.", "In the calculated order, spins are opposed in all of the Cu–Cu pairs at 3.86 Å and in none at 5.35 Å. The real crystal's pattern can be another.", "A mean splitting is over a k-mesh with points where symmetry allows no splitting, which in our tests made it typically 5% too low, and can hide most of a small one.", "The remaining notes are on the crystal's structure and ground state.", "In our tests on ten oxides and oxychlorides of divalent Cu, the gap in r²SCAN with a U missed measured ones by 0.4 eV on average, and was from 1.0 too narrow to 0.4 too wide.", "r²SCAN+U can choose the wrong magnetic order, or give one to a crystal that really has none."], "values": {"is_altermagnet": true, "largest_spin_moment_within_a_sphere_μB": 0.6, "wave_type": "d", "mean_splitting_in_the_top_1_eV_of_filled_states_eV": 0.005, "mean_splitting_in_the_bottom_1_eV_of_empty_states_eV": 0.001, "largest_splitting_in_those_filled_states_eV": 0.029, "is_clearly_below_other_sorts_of_order": false, "best_other_order_less_best_altermagnet_meV_per_magnetic_atom": 0.1}, "structure": {"cell": {"a": 7.701, "b": 16.458, "c": 5.346, "beta": 133.8}, "sites": [["Sr", "4b", 0, 0.14, 0], ["La", "4b", 0.0351, 0.3531, 0.0371], ["Cu", "4b", 0.0188, 0.2498, 0.5179], ["Ga", "2a", 0.0753, 0, 0.6149], ["Ga", "2a", 0.4418, 0, 0.4736], ["O", "2a", 0.1347, 0, 0.0204], ["O", "2a", 0.3875, 0, 0.7757], ["O", "4b", 0.0619, 0.3998, 0.5237], ["O", "4b", 0.2661, 0.2449, 0.0166], ["O", "4b", 0.2705, 0.2433, 0.5211], ["O", "4b", 0.4429, 0.4015, 0.4142]], "relaxed_in": "r²SCAN+U (U = 3 eV on Cu)", "starting_structure": "a calculated one from the Alexandria database"}, "ground_state": {"method": "r²SCAN+U", "program": "dft", "energy_above_hull_meV_per_atom": 9, "magnetic_order": "antiferromagnetic"}, "notes_on_the_results": {"notes": ["It is an altermagnet, of d-wave type. No translation or inversion takes one spin's atoms to the other's, but a mirror does. So the two spins' bands are split, with a sign that changes across two surfaces through Γ. Of the orders that were searched, the best that isn't an altermagnet lies within 0.5 meV per Cu of it, which is too close to rank. That compares the best order of each sort on the structure and k-points of the search's rougher runs, and so leaves out what each gains by relaxing. The two oppose about the same shares of the near pairs of spins, so a list of orders by those shares may show them as one. An order that alternates from cell to cell is no altermagnet. For each of the 5 distinct ways to double the cell, the one that is most like this order was also run, with no atom moved from this order's own relaxed structure. The lowest of those, which alternates across the (010) planes, lies within 0.5 meV per Cu of it, which is too close to rank. The energy that is given for the best other order counts the lowest of the doubled cells too.", "The splittings leave out spin–orbit coupling, and are between each band and the same band of the other spin at its k-point. The largest splitting found in the top 1 eV of the filled states is 0.029 eV, between −1.01 and −0.98 eV from the valence top, at a point near k = (0.52, 0.25, −0.1). Bands are paired in order of energy, which understates a splitting where they cross. Here k is in the reciprocal axes of the conventional cell.", "The remaining notes are on the crystal's structure and ground state.", "Another structure of this formula, one from the Materials Project in space group Cc, lies 6 meV per atom below the crystal."]}, "run_times": {"this_property": ["r²SCAN+U single point, 6 runs (spin-polarised): from 22 s (18 atoms, 72 k-points) to 49 s (36 atoms, 36 k-points) on 16 vCPUs (AMD EPYC), summing to 3.8 min."]}}